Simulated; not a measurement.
{"reaction": "[CdCl₂(H₂O)₄] + Cl⁻ ⇌ [CdCl₃(H₂O)₃]⁻ + H₂O", "what": "Binding of Cl⁻, to give Cd(II) with 3 × chloride, at a net charge of −1", "ligand": {"name": "chloride", "as_a_neutral_molecule": "HCl", "SMILES_without_its_movable_protons,_and_with_its_donors_numbered": "[Cl-:1]"}, "about": "An equilibrium in water at 25 °C and infinite dilution, of the sort that decides what wet etches, cleans and polishes dissolve and keep in solution. A complex here has one central atom, and is given in its lowest form found, with whatever number of bound waters that has. Ions and ligands are crossed to fill series, so many of these species would really precipitate, polymerise or react further, or form too slowly to be seen, and none of that is considered.", "series": ["Binding of Cl⁻, to give M(II) with 3 × chloride, at a net charge of −1", "Binding of L, with a charge of −1, to give Cd(II) with 3 × L, at a net charge of −1", "Binding of Cl⁻, to give Cd(II) with n × chloride, at a net charge of +2 − n"], "method": {"solvent": "There are two models of the water, both inside a continuum. The fuller one gives each solute 12 explicit outer waters, beyond any that are bound to its centre. The other has no outer waters. The continuum has no hydrogen bonds, and hydrates small or highly charged ions too weakly, so without outer waters a reaction that neutralises charge is often too favourable by many powers of ten.", "structures": "The learned potential OrbMol-v2, with a cheap continuum and corrections from DFT, searched the number of bound waters, the donors, the protons' places, the shape and the conformation. The lowest forms were then relaxed in B3LYP-D4 by PySCF, in C-PCM water with SMD's radii, with def2-SVP on H to F, def2-TZVP on heavier atoms (less the main groups' f functions), and diffuse functions on N, chalcogens and halogens. They were ranked by their free energy in ωB97M-V, the main method, less 8 kJ/mol for each bound water, which is our estimate of its gain from outer waters. The lowest was given outer waters, as were any close second and any likely form with one or two more bound waters, which may last only among outer ones. The lowest of those was then taken, by that method and the potential's vibrations, or by DFT's own where those were in doubt. It's used in every method. The model with no outer waters uses the form from which that cluster was begun, which needn't be its own lowest. Except under its clusters, a species is described below as it is with no outer waters.", "outer_waters": "The learned potential searched about 250 arrangements of the outer waters on that form, and B3LYP-D4 relaxed the whole of the likeliest cluster in which the solute keeps its protons and ligands. Its vibrations are from one-sided differences of DFT's forces, less the potential's estimate of their anharmonic error. A solute X has the chemical potential of X(H₂O)₁₂, less that of (H₂O)₁₂ at a twelfth of the liquid's concentration. One minimum so stands for the liquid's many arrangements. Bound waters may come off as it relaxes, which leaves more than 12 outer ones, and those further ones are subtracted at water's own chemical potential. The solute's conformation isn't searched again among the waters, so it may keep an inner hydrogen bond that they would really open. A free ligand, or an ion with only water's ligands, usually has the mean of two or three independent searches. Any CCSD(T) value with outer waters is ωB97M-V's, plus what CCSD(T) changes in the reaction without them, in which each proton is for this counted as H₃O⁺ less H₂O. There is none if a species has another form among the waters.", "free_energies": "All methods share the terms for nuclear motion: a rigid rotor with B3LYP-D4's unscaled harmonic vibrations, from differences of its forces, with Grimme's free-rotor entropy for modes under about 100 cm⁻¹. Small imaginary wavenumbers, which waters' nearly free turns often give, count as real. The terms include the spin's multiplicity and the symmetry number, which for a complex and its clusters is that of its donors on the nearest ideal polyhedron, halved if it's chiral and its ligand isn't. A linear complex has the whole molecule's, if that is larger. Other forms, conformers and orbital degeneracy aren't counted. Solutes are at 1 mol/L, and water is the pure liquid.", "energies": "Final energies are single points by PySCF, in the def2-TZVPD basis with density fitting, in SMD's continuum of water at 25 °C, with SMD18's radii for Br and I and at least 2 Å for each metal. Elements past Kr have def2's scalar-relativistic core potentials, and there is no other relativity, no spin–orbit coupling and no counterpoise correction. The second continuum is C-PCM, with 1.2 times the van der Waals radii (1.32 Å for H, and at least 2.4 Å for metals) and no surface tensions. The values in a vacuum are on the same structures. There most ions with two or more negative charges don't bind their last electrons, which only the basis holds in. CCSD(T) is a composite estimate of its basis limit in a vacuum, with ωB97M-V's solvation energy added: Hartree–Fock in quadruple zeta, MP2's correlation extrapolated from triple and quadruple zeta (both by PySCF), and Psi4's DLPNO-CCSD(T) less its local MP2 in triple zeta, with its normal cut-offs, but for a tight one on pairs and looser ones on triples. The bases are jun-cc-pV(n+d)Z for H, B to F and Al to Cl, cc-pwCVnZ for the d block, and aug-cc-pwCVnZ less its highest diffuse shell for the heavier p block, with core potentials from Cu on. The d block's outer cores and the heavier p block's d shells are correlated, and other cores are frozen. On 14 small reactions of ours, the local approximation was 0.014 eV (0.6% of their mean size) from canonical CCSD(T) on average, and at most 0.04 eV (3%), and bound every complex a little too weakly.", "water": "With outer waters, a water molecule's chemical potential is the step from (H₂O)₁₂ to (H₂O)₁₃, by the means of about 16 searches of each. Without them, it's that of one molecule in the continuum, at 55.34 mol/L.", "properties": "Charges, spins and Wiberg's bond orders are of ωB97M-V's orbitals in SMD, in intrinsic atomic orbitals that are built on the free atoms' Hartree–Fock orbitals. The frontier levels are that calculation's too, where the lowest empty one is often a diffuse state, and the dipole is about the centre of mass.", "tests": "Of 464 species that were searched again with twice the starts, 13 came out over 14 kJ/mol lower with outer waters, which is 2.5 powers of ten in a constant, and 13 as much higher. The largest fall was 25 kJ/mol. Of 925 searches of outer waters on ions that had several, 1 ended over 25 kJ/mol above their middle one, or the lower of two. Such a stray is left out, but wouldn't be noticed in a complex with a ligand, which nearly always has only one. In 189 reactions with no outer waters, ωB97M-V/def2-QZVPPD was 2.9 kJ/mol from the main method on average (4.2% of their free energies' mean size). In 189 reactions with no outer waters, ωB97M-V by Psi4 was 0.9 kJ/mol from the main method on average (1.3% of their free energies' mean size).", "runs": "The runs below include those on rival forms, whose warnings needn't apply to the forms that are used."}, "results": [{"model": "with 12 outer waters", "equation": "[CdCl₂(H₂O)₄] + Cl⁻ ⇌ [CdCl₃(H₂O)₃]⁻ + H₂O", "known_error": "Against 553 binding constants that were measured, or follow from measured constants, ωB97M-V's values with 12 outer waters were 2.5 powers of ten off on average (50% of their mean size), with a mean error of +1.8. The other methods' average misses were: PBE0-D3(BJ) 3.3, r²SCAN-D4 2.9, CCSD(T) 2.5 (on 131). Between like-charged cases that differ only in the ion or the ligand, the 2741 changes were off by 67% of their measured mean size, and 92% of the 1754 of a power of ten or more had the right sign. Within one oxidation state, the 2708 changes were off by 67% of their measured mean size, and 92% of the 1736 of a power of ten or more had the right sign. The check of ωB97M-V, whose marks were 2 powers of ten, 50% and 85%, was missed. For the 270 with a ligand that we class, like this one, as binding by one donor, the mean error was +0.3, with a standard deviation of 1.9. For the 16 with this case's charges, the mean error was −0.1, with a standard deviation of 2.0. For the 25 with this ion, the mean error was +1.1, with a standard deviation of 2.6. For the 39 with this ligand, the mean error was −1.0, with a standard deviation of 2.0.", "scatter": "Independent searches of one solute's outer waters scatter by about 6 kJ/mol, which here is a standard deviation of about 1.5 in the value.", "log₁₀ K of binding": {"ωB97M-V": 1.3, "PBE0-D3(BJ)": 1.4, "r²SCAN-D4": 1.3, "CCSD(T)": 1.6}, "agreement": "The 4 methods agree in sign, and span 0.3, or 23% of ωB97M-V's value. They share the structures and the model of the water, whose errors aren't in that spread."}, {"model": "with no outer waters", "equation": "[CdCl₂(H₂O)₄] + Cl⁻ ⇌ [CdCl₃(H₂O)₃]⁻ + H₂O", "known_error": "Against 553 binding constants that were measured, or follow from measured constants, ωB97M-V's values with no outer waters were 9.3 powers of ten off on average (185% of their mean size), with a mean error of +9.3. The other methods' average misses were: PBE0-D3(BJ) 10.0, r²SCAN-D4 10.1, LC-ωPBE-D3(BJ) 10.4, CCSD(T) 9.1 (on 188). Between like-charged cases that differ only in the ion or the ligand, the 2741 changes were off by 121% of their measured mean size, and 93% of the 1754 of a power of ten or more had the right sign. Within one oxidation state, the 2708 changes were off by 120% of their measured mean size, and 93% of the 1736 of a power of ten or more had the right sign. The check of ωB97M-V, whose marks were 2 powers of ten, 50% and 85%, was missed. For the 270 with a ligand that we class, like this one, as binding by one donor, the mean error was +6.9, with a standard deviation of 5.1. For the 16 with this case's charges, the mean error was +8.7, with a standard deviation of 4.2. For the 25 with this ion, the mean error was +6.9, with a standard deviation of 4.5. For the 39 with this ligand, the mean error was +8.3, with a standard deviation of 4.2.", "log₁₀ K of binding": {"ωB97M-V": 6.1, "PBE0-D3(BJ)": 6.5, "r²SCAN-D4": 6.5, "LC-ωPBE-D3(BJ)": 6.2, "CCSD(T)": 6.5}, "agreement": "The 5 methods agree in sign, and span 0.4, or 7% of ωB97M-V's value. They share the structures and the model of the water, whose errors aren't in that spread.", "in_another_continuum": {"ωB97M-V in C-PCM": 3.9}}], "free_energy's_parts_kJ_per_mol": {"ωB97M-V energy in a vacuum": -136.4, "ωB97M-V SMD solvation": 101.8, "B3LYP-D4 nuclear motion, with spin and symmetry": -0.5, "total with no outer waters": -35.0, "ωB97M-V change to the model with outer waters": 27.7, "total with 12 outer waters": -7.3}, "species": [{"species": "[CdCl₂(H₂O)₄]", "spin": "singlet", "coordination_number": 6, "shape": "octahedral", "opposite_each_other": ["Cl and Cl", "H₂O and H₂O", "H₂O and H₂O"], "bonds_to_the_centre": [{"donor": "Cl", "B3LYP-D4_lengths_Å": [2.508, 2.51], "ωB97M-V_bond_orders": [0.24, 0.23]}, {"donor": "H₂O", "B3LYP-D4_lengths_Å": [2.442, 2.443, 2.453, 2.455], "ωB97M-V_bond_orders": [0.07, 0.07, 0.07, 0.07]}], "ωB97M-V_charges_e": {"Cd": 1.49, "Cl, on average": -0.83, "H₂O, on average": 0.04}, "most_positive_proton": {"on": "O", "ωB97M-V_charge_e": 0.424, "B3LYP-D4_bond_length_Å": 0.971}, "ωB97M-V_levels_eV": {"highest filled": -9.967, "lowest empty": 0.444}, "ωB97M-V_dipole_D": 5.35, "ωB97M-V_SMD_solvation_energy_kJ_per_mol": -133.3, "CCSD_T1_diagnostic": 0.0101, "B3LYP-D4_zero_point_energy_kJ_per_mol": 251.7, "symmetry_number": 8, "searched": {"relaxations by the learned potential": 264, "constitutions ranked by DFT": 13, "forms that DFT began to relax": 9}, "other_forms": [{"form": "[CdCl₂(H₂O)₃]", "spin": "singlet", "shape": "trigonal bipyramidal", "donors": {"Cl": 2, "H₂O": 3}, "free_energy_above_it_with_no_outer_waters_kJ_per_mol": {"ωB97M-V": -6.6, "PBE0-D3(BJ)": -10.2, "r²SCAN-D4": -4.1, "LC-ωPBE-D3(BJ)": -11.1}}, {"form": "[CdCl₂(H₂O)₂]", "spin": "singlet", "shape": "tetrahedral", "donors": {"Cl": 2, "H₂O": 2}, "free_energy_above_it_with_no_outer_waters_kJ_per_mol": {"ωB97M-V": -8.0, "PBE0-D3(BJ)": -15.4, "r²SCAN-D4": -2.9, "LC-ωPBE-D3(BJ)": -16.7}}], "forms_compared_with_outer_waters": {"about": "Each is from its own search, and as DFT left it. Their free energies are by ωB97M-V and the learned potential's vibrations, and are unsure by about 10 kJ/mol. ", "forms": [{"form": "[CdCl₂(H₂O)₄]", "spin": "singlet", "shape": "octahedral", "donors": {"Cl": 2, "H₂O": 4}, "free_energy_kJ_per_mol": 0}, {"form": "[CdCl₂(H₂O)₃]", "spin": "singlet", "shape": "trigonal bipyramidal", "donors": {"Cl": 2, "H₂O": 3}, "free_energy_kJ_per_mol": 8}]}, "its_clusters_with_outer_waters": [{"hydrogen_bonds_given_to_the_outer_waters": 8, "hydrogen_bonds_taken_from_them": 8, "ωB97M-V_charge_on_them_e": 0.1, "B3LYP-D4_bonds_to_the_centre_Å": {"Cl": [2.627, 2.67], "H₂O": [2.339, 2.354, 2.421, 2.437]}, "ωB97M-V_chemical_potential_less_that_with_no_outer_waters_kJ_per_mol": -1.2}]}, {"species": "Cl⁻", "spin": "singlet", "ωB97M-V_most_negative_donor's_charge_e": -1.0, "ωB97M-V_levels_eV": {"highest filled": -8.9, "lowest empty": 2.17}, "ωB97M-V_dipole_D": 0.0, "ωB97M-V_SMD_solvation_energy_kJ_per_mol": -269.7, "CCSD_T1_diagnostic": 0.0066, "B3LYP-D4_zero_point_energy_kJ_per_mol": 0.0, "symmetry_number": 1, "its_clusters_with_outer_waters": [{"hydrogen_bonds_given_to_the_outer_waters": 0, "hydrogen_bonds_taken_from_them": 4, "ωB97M-V_charge_on_them_e": -0.25, "ωB97M-V_chemical_potential_less_that_with_no_outer_waters_kJ_per_mol": -32.2}, {"hydrogen_bonds_given_to_the_outer_waters": 0, "hydrogen_bonds_taken_from_them": 4, "ωB97M-V_charge_on_them_e": -0.27, "ωB97M-V_chemical_potential_less_that_with_no_outer_waters_kJ_per_mol": -30.5}, {"hydrogen_bonds_given_to_the_outer_waters": 0, "hydrogen_bonds_taken_from_them": 4, "ωB97M-V_charge_on_them_e": -0.26, "ωB97M-V_chemical_potential_less_that_with_no_outer_waters_kJ_per_mol": -31.9}]}, {"species": "[CdCl₃(H₂O)₃]⁻", "spin": "singlet", "coordination_number": 6, "shape": "distorted octahedral", "opposite_each_other": ["Cl and H₂O", "Cl and H₂O", "Cl and H₂O"], "bonds_to_the_centre": [{"donor": "Cl", "B3LYP-D4_lengths_Å": [2.555, 2.558, 2.562], "ωB97M-V_bond_orders": [0.21, 0.2, 0.2]}, {"donor": "H₂O", "B3LYP-D4_lengths_Å": [2.501, 2.511, 2.512], "ωB97M-V_bond_orders": [0.06, 0.06, 0.06]}], "ωB97M-V_charges_e": {"Cd": 1.46, "Cl, on average": -0.84, "H₂O, on average": 0.02}, "most_positive_proton": {"on": "O", "ωB97M-V_charge_e": 0.417, "B3LYP-D4_bond_length_Å": 0.971}, "ωB97M-V_levels_eV": {"highest filled": -9.582, "lowest empty": 0.578}, "ωB97M-V_dipole_D": 9.46, "ωB97M-V_SMD_solvation_energy_kJ_per_mol": -270.3, "CCSD_T1_diagnostic": 0.0098, "B3LYP-D4_zero_point_energy_kJ_per_mol": 192.2, "symmetry_number": 3, "searched": {"relaxations by the learned potential": 352, "constitutions ranked by DFT": 12, "forms that DFT began to relax": 10}, "other_forms": [{"form": "[CdCl₃(H₂O)₂]⁻", "spin": "singlet", "shape": "trigonal bipyramidal", "donors": {"Cl": 3, "H₂O": 2}, "free_energy_above_it_with_no_outer_waters_kJ_per_mol": {"ωB97M-V": -15.6, "PBE0-D3(BJ)": -20.3, "r²SCAN-D4": -13.6, "LC-ωPBE-D3(BJ)": -21.5}}, {"form": "[CdCl₃(H₂O)]⁻", "spin": "singlet", "shape": "tetrahedral", "donors": {"Cl": 3, "H₂O": 1}, "free_energy_above_it_with_no_outer_waters_kJ_per_mol": {"ωB97M-V": -22.8, "PBE0-D3(BJ)": -30.9, "r²SCAN-D4": -18.7, "LC-ωPBE-D3(BJ)": -32.9}}], "B3LYP-D4_harmonic_wavenumbers_cm⁻¹": "77i 38 43 52 65 72 77 80 95 108 144 147 156 171 191 221 223 235 392 397 411 422 438 447 1579 1581 1585 3742 3743 3746 3818 3821 3823", "B3LYP-D4_atoms_Å": "Cd 0.000 0.000 0.000; Cl 0.400 -2.183 1.272; Cl 1.987 0.297 -1.579; Cl 0.107 1.890 1.726; O -2.385 -0.251 0.746; O -1.219 1.692 -1.399; O -0.991 -1.385 -1.832; H -2.492 0.466 1.394; H -2.367 -1.060 1.283; H -1.194 2.488 -0.843; H -0.635 1.902 -2.146; H -0.979 -2.303 -1.515; H -0.314 -1.363 -2.529", "forms_compared_with_outer_waters": {"about": "Each is from its own search, and as DFT left it. Their free energies are by ωB97M-V and the learned potential's vibrations, and are unsure by about 10 kJ/mol. ", "forms": [{"form": "[CdCl₃(H₂O)₃]⁻", "spin": "singlet", "shape": "octahedral", "donors": {"Cl": 3, "H₂O": 3}, "free_energy_kJ_per_mol": 0}, {"form": "[CdCl₃(H₂O)]⁻", "spin": "singlet", "shape": "tetrahedral", "donors": {"Cl": 3, "H₂O": 1}, "free_energy_kJ_per_mol": 8}, {"form": "[CdCl₃(H₂O)₂]⁻", "spin": "singlet", "shape": "trigonal bipyramidal", "donors": {"Cl": 3, "H₂O": 2}, "free_energy_kJ_per_mol": 18}]}, "its_clusters_with_outer_waters": [{"hydrogen_bonds_given_to_the_outer_waters": 6, "hydrogen_bonds_taken_from_them": 9, "ωB97M-V_charge_on_them_e": -0.14, "B3LYP-D4_bonds_to_the_centre_Å": {"Cl": [2.634, 2.639, 2.651], "H₂O": [2.394, 2.409, 2.412]}, "ωB97M-V_chemical_potential_less_that_with_no_outer_waters_kJ_per_mol": -14.1}], "the_first_cluster's_B3LYP-D4_atoms_Å": "Cd 0.000 0.000 0.000; Cl 0.823 -2.073 1.432; Cl 1.958 0.069 -1.768; Cl 1.015 1.946 1.457; O -1.910 0.058 1.441; O -1.413 1.462 -1.292; O -1.255 -1.537 -1.372; H -2.396 0.911 1.526; H -1.675 -0.237 2.353; H -1.402 2.358 -0.873; H -1.031 1.564 -2.197; H -1.552 -2.291 -0.810; H -0.656 -1.938 -2.039; O -3.933 -1.621 0.763; H -3.198 -1.003 0.999; H -3.449 -2.431 0.507; O -1.074 -1.023 3.823; H -0.394 -1.503 3.310; H -0.613 -0.215 4.163; O 0.225 1.304 4.463; H -0.377 1.997 4.775; H 0.455 1.567 3.542; O -0.770 -5.729 -0.823; H 0.106 -5.265 -0.868; H -0.623 -6.501 -0.257; O 1.488 -4.195 -0.950; H 1.351 -3.566 -0.212; H 1.290 -3.663 -1.753; O -4.100 0.766 -0.972; H -3.150 0.912 -1.190; H -4.131 -0.129 -0.579; O -3.751 -2.041 3.655; H -3.936 -1.951 2.698; H -2.846 -1.683 3.754; O -1.915 -3.563 0.407; H -1.178 -3.251 0.968; H -1.582 -4.399 -0.004; O -1.398 3.710 0.292; H -0.642 3.325 0.782; H -2.192 3.349 0.744; O -3.551 2.264 1.266; H -3.944 1.799 0.485; H -4.274 2.407 1.895; O -0.089 1.548 -3.684; H -0.456 0.927 -4.332; H 0.658 1.065 -3.268; O 0.759 -2.503 -3.039; H 0.784 -2.625 -4.000; H 1.284 -1.692 -2.850"}], "run_times": ["a search by a learned potential (OrbMol-v2, with a cheap continuum), with single points by B3LYP-D4 in C-PCM water in PySCF, 3 runs (3 to 15 atoms): 18 to 111 s each on 8 vCPUs (AMD EPYC, Intel Xeon).", "relaxation of the likeliest forms by B3LYP-D4 in C-PCM water, in PySCF, 4 runs (13 to 15 atoms): 195 to 353 s each on 8 vCPUs (AMD EPYC, Intel Xeon).", "a search by a learned potential (OrbMol-v2, with a cheap continuum), with single points and forces by B3LYP-D4 in C-PCM water in PySCF, 2 runs (16 to 18 atoms): 139 to 235 s each on 8 vCPUs (AMD EPYC, Intel Xeon).", "relaxation of the likeliest forms by B3LYP-D4 in C-PCM water, in PySCF (3 atoms): 17 s on 4 vCPUs (AMD EPYC).", "vibrations by B3LYP-D4 in C-PCM water, in PySCF, 4 runs (3 to 10 atoms): 5 to 321 s each on 4 vCPUs (AMD EPYC, Intel Xeon).", "def2-TZVPD single points in PySCF, in four functionals in SMD water, and in ωB97M-V also in C-PCM and a vacuum, 12 runs (1 to 15 atoms): 9 to 269 s each on 4 vCPUs (AMD EPYC, Intel Xeon).", "vibrations by B3LYP-D4 in C-PCM water, in PySCF, 3 runs (12 to 15 atoms): 132 to 190 s each on 16 vCPUs (AMD EPYC, Intel Xeon).", "a search for forms with more bound waters by a learned potential (OrbMol-v2, with a cheap continuum), with single points by B3LYP-D4 in C-PCM water in PySCF, 2 runs (16 to 18 atoms): 50 to 63 s each on 8 vCPUs (AMD EPYC, Intel Xeon).", "a search of outer waters by a learned potential (OrbMol-v2, with a cheap continuum), 9 runs (37 to 51 atoms): 419 to 927 s each on 32 vCPUs (AMD EPYC, Intel Xeon).", "relaxation with outer waters by B3LYP-D4 in C-PCM water, in PySCF, 9 runs (37 to 51 atoms): 310 to 946 s each on 16 vCPUs (AMD EPYC, Intel Xeon).", "def2-TZVPD single points in PySCF, in three functionals in SMD water, 6 runs (43 to 51 atoms): 729 to 1,222 s each on 16 vCPUs (AMD EPYC, Intel Xeon).", "vibrations with outer waters by B3LYP-D4 in C-PCM water, in PySCF, 7 runs (37 to 51 atoms): 642 to 1,961 s each on 32 vCPUs (AMD EPYC).", "single point by B3LYP-D4 in C-PCM water, in PySCF (1 atoms): 11 s on 4 vCPUs (AMD EPYC).", "def2-TZVPD single points in PySCF, in three functionals in SMD water, 3 runs (37 atoms): 535 to 639 s each on 8 vCPUs (AMD EPYC, Intel Xeon)."]}